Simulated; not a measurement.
{"material": "amorphous Sn₄₉Al₄₀In₁₁ oxide", "nominal_atomic_percent": {"Al": 14.57, "In": 4.01, "O": 63.57, "Sn": 17.85}, "how_its_cells_were_made": "The learned potential PET-MAD-S 1.6 cooled 6 melts of about 98 atoms (starting temperature 3300 to 3800 K) at 72 to 85 K/ps, with its pressure corrected to DFT's, to 45% of their starting temperature, and then to 300 K in a few ps. VASP, in r²SCAN+rVV10 without spin, then relaxed each glass's atoms and volume at 0 K. Springs kept the hot anions from pairing. So fast a quench leaves more disorder than a real glass has, and the composition may really crystallise or unmix.", "cell": "Number 6 of 6. One cell's values scatter about the glass's.", "atoms_in_the_cell": {"Al": 14, "In": 4, "O": 63, "Sn": 18}, "structure": {"method": "A learned potential's quench, last relaxed in r²SCAN+rVV10 by our DFT code.", "cubic_cell_side_angstrom": 10.637, "positions_angstrom": {"Al": [[1.03, 0.84, 8.48], [7.86, 0.43, 0.91], [2.72, 3.69, 7.33], [8.02, 1.74, 3.76], [2.03, 10.0, 0.65], [9.18, 6.64, 2.84], [2.15, 6.73, 2.62], [4.48, 8.9, 2.36], [0.61, 1.98, 0.36], [10.25, 3.11, 8.0], [1.63, 1.45, 3.16], [6.58, 6.89, 0.8], [8.31, 3.46, 1.23], [5.2, 5.18, 8.84]], "In": [[5.17, 9.99, 10.49], [5.31, 1.91, 2.5], [1.89, 9.75, 5.54], [4.37, 5.05, 1.49]], "O": [[8.39, 7.01, 1.25], [3.65, 2.69, 6.15], [5.43, 9.01, 3.83], [10.03, 10.45, 8.36], [6.15, 3.47, 8.4], [1.18, 3.13, 3.62], [1.06, 10.59, 3.9], [5.24, 5.79, 5.15], [2.41, 8.76, 9.98], [10.52, 9.4, 5.99], [0.9, 0.73, 1.66], [1.01, 4.18, 7.6], [2.71, 6.51, 0.96], [3.65, 4.25, 8.8], [7.82, 2.02, 0.08], [0.42, 1.68, 6.96], [7.76, 4.62, 0.05], [4.69, 3.09, 0.82], [0.2, 5.46, 0.26], [8.02, 6.66, 4.3], [4.89, 9.28, 8.56], [8.5, 2.24, 7.63], [8.66, 0.56, 2.54], [7.51, 3.87, 5.31], [4.76, 1.24, 9.38], [6.16, 0.32, 1.41], [9.19, 9.9, 0.54], [9.25, 4.67, 8.28], [2.83, 5.13, 3.01], [5.46, 8.27, 1.06], [0.47, 6.31, 2.87], [0.98, 8.71, 1.39], [7.33, 7.63, 9.78], [2.76, 7.87, 6.11], [4.48, 6.77, 8.11], [9.08, 4.83, 2.55], [6.39, 1.19, 4.2], [1.86, 0.71, 10.14], [5.05, 3.79, 3.5], [5.79, 8.44, 6.22], [0.05, 2.18, 9.39], [9.57, 8.36, 3.48], [3.58, 10.12, 1.45], [9.3, 1.77, 4.88], [10.01, 2.87, 1.28], [3.24, 7.91, 3.34], [2.66, 4.96, 5.92], [1.73, 6.85, 8.42], [3.97, 10.48, 5.63], [2.55, 2.09, 8.26], [7.23, 10.41, 9.58], [10.08, 7.55, 9.53], [6.67, 5.79, 7.84], [8.24, 8.25, 7.48], [6.03, 0.86, 7.1], [5.42, 5.81, 10.47], [3.33, 1.8, 3.36], [10.21, 6.51, 5.82], [2.3, 10.23, 7.63], [1.9, 3.17, 0.72], [7.35, 2.97, 2.64], [6.05, 6.02, 2.34], [8.03, 9.96, 5.49]], "Sn": [[9.0, 8.11, 5.49], [10.21, 9.88, 2.41], [6.31, 7.75, 8.01], [6.69, 5.04, 3.95], [3.36, 2.62, 10.08], [9.0, 5.94, 10.11], [6.04, 10.29, 5.35], [4.02, 0.96, 7.31], [4.48, 7.53, 4.98], [1.24, 7.16, 10.44], [9.51, 0.55, 6.37], [6.9, 1.68, 8.91], [3.16, 8.3, 8.17], [7.62, 4.18, 7.21], [8.86, 9.14, 9.3], [1.14, 5.99, 6.73], [0.4, 4.37, 2.16], [3.23, 3.65, 4.36]]}}, "density": {"method": "The volume that VASP's r²SCAN+rVV10 gave after the learned potential's quench.", "known_error": "It was 4% from the measured density (root mean square) in 45 oxide glasses and dense films.", "g_per_cm3": 5.49}, "thermal_conductivity": {"method": "Calculated by the harmonic theory of Allen and Feldman, in r²SCAN+rVV10 without spin, by our plane-wave PAW DFT code. That relaxed the cell's atoms again at its volume, to 0.003 eV/Å, and found its force constants by perturbation theory, at 500 eV and Γ. They were interpolated to 4×4×4 wavevectors, with the long-ranged forces of the Born charges. A mode's diffusivity sums its couplings to the others by the heat flux, and we gave that sum's delta function a Gaussian's standard deviation of 1.3 meV, which is four spacings of the lower half of the modes. The modes have Bose–Einstein statistics, and the structure is frozen at every temperature. Anharmonicity, the long free paths of sound waves, any electrons' heat and a film's interfaces are left out.", "known_error": "It usually reads low, and it failed its check on films. For about 55 bulk oxide glasses at room temperature, it gave a median 0.8 of the measured value, and 0.65 to 1.1 for eight in ten. About a quarter of those were measured as diffusivities, which we multiplied by our own heat capacities. For 19 oxide and nitride films the median was 0.8 too, but that range was 0.5 to 1.6, and it predicted the changes between one laboratory's films no better than assuming none. In–Zn and In–Ga–Zn oxides read 0.45 to 0.75, and no oxide of Hf or Zr could be checked. Other temperatures are nearly unchecked, and the cold values can be much lower still, as Si₃N₄'s was at 100 K.", "at_300_k_w_per_m_k": 0.86, "along_x_y_and_z_at_300_k_w_per_m_k": [0.857, 0.873, 0.85], "by_temperature_w_per_m_k": {"100 K": 0.418, "150 K": 0.584, "200 K": 0.707, "250 K": 0.796, "300 K": 0.86, "400 K": 0.941, "500 K": 0.987, "600 K": 1.01}}, "dielectric_response": {"method": "Perturbation theory in r²SCAN+rVV10 by our DFT code, on a shifted 2×2×2 mesh, with the ions' part from the harmonic modes at Γ. One soft mode can dominate that part in a cell.", "known_error": "These weren't themselves checked against measurements. In 356 oxide cells both constants were a median 2% above those of a method in VASP, whose static constant erred by about 25% against measured oxides. That one was 1.6 to 1.8 times too high for five of nine films with much La or Zr, and only 0.4 to 0.6 of the four highest measured constants, those of Nb₂O₅, SrTa₂O₆, LaLuO₃ and a bismuth borate.", "electronic_dielectric_constant": 3.77, "static_dielectric_constant": 12.7, "mean_born_charges_e": {"Al": 2.88, "In": 3.28, "O": -2.0, "Sn": 4.04}}, "run_times": ["r²SCAN+rVV10 relaxation, perturbation theory with a field and Allen–Feldman sums in our DFT code (99 atoms): 520 s on 16 vCPUs (AMD EPYC)."]}